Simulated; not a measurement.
{"material": "amorphous Sn₀.₆Sc₀.₄O₁.₈ on SiGe₃", "family": "amorphous insulators on silicon, germanium and other cubic channels", "design": {"channel": "SiGe3", "host": "Sn", "guest": "Sc", "share": 0.4, "nitrogen": 0}, "what": "one periodic stack of amorphous Sn₀.₆Sc₀.₄O₁.₈ and SiGe₃(001), with two interfaces", "formula": "Sc18Sn27Ge64O97Si24", "method": "A stack is periodic, with two abrupt interfaces on SiGe₃(001), and has no native oxide, interlayer, hydrogen or fixed charge. The insulator has just enough extra anions to take the electrons of the faces' cut bonds. The channel is an unstrained, ordered cell of eight atoms, and not a random alloy. The insulator was melted and quenched between the faces by the learned potential PET-MAD, with every mass set to 25 u, under restraints that keep the channel whole, its back bonds free of anions, the anions apart and the film unpolarised. Then r²SCAN relaxed it for up to about eight steps at one k-point, with the channel's inner planes held, and lined up the two sides by the potentials at their atoms. The insulator's edges are medians over 6 cells of the glass alone, which PET-MAD quenched and r²SCAN relaxed. They are from PBE0 with 1/ε∞ of exact exchange, in one snapshot of PET-MAD's zero-point and 300 K vibrations. The channel's edges are HSE06's at r²SCAN's lattice, with the valence edge raised as spin–orbit coupling raises r²SCAN's. The code is our DFT code, but for the channel's lattice and spin–orbit shift and the glass's ε∞, which are VASP's.", "check_against_measurements": {"summary": "This method failed its check, against internal photoemission from one group on 12 channels and photoemission from seven groups on silicon. Between channels, a change in the insulator's conduction edge over the channel's valence edge was 0.68 eV off (root mean square), where 0.5 was allowed and predicting no change gives 0.70. A change of insulator was 0.69 eV off for electrons, against 0.64, and 0.87 for holes, against 0.92. Without silica, both were about twice as far off as predicting no change. Against internal photoemission, the conduction edges of insulators other than silica lay 0.5 eV too low on silicon, on average, and 0.5 eV too high on germanium. Barriers for holes were 0.7 eV too high on average, and Al₂O₃'s and HfO₂'s on silicon 0.9 to 2.3 eV too high. Nine of the alloy channels weren't compared, SiGe among them. The channel's gap, which the barrier for electrons subtracts, is unchecked, as are the density, the permittivity and the bonds.", "properties": {}}, "caveats": ["The potential feels no long-range field, and it sets where the ions near the interface end up, and so the interface's dipole. Melting eight pairs again in r²SCAN moved their mean barriers by up to 0.7 eV, and the standard errors leave that out.", "A stack has a gap if r²SCAN gives it over 0.3 eV at its one k-point. The others are averaged in, and the mean is unsound if they are the majority.", "By our own rule, a cell is partly crystallised if its cations' strongest Bragg peak is over half a perfect crystal's. Glassy ones have 0.15 to 0.4 of it, and some lie between.", "The hybrid's gaps of these glasses can miss those of real films by about 2 eV either way. Silica's is 9.9 eV against a measured 8.9 (Afanas'ev and Stesmans, 2000)."], "this_stack": {"electron_barrier_ev": null, "hole_barrier_ev": null, "r2scan_gap_at_one_k_point_ev": 0.165}, "mean_of_all_stacks": {"electron_barrier_ev": null, "hole_barrier_ev": null, "percent_with_a_gap": 10.0}, "partly_crystallised": false, "strongest_bragg_peak_of_the_cations": 0.209, "mean_atom_of_the_channel_faces": {"bonds_to_insulator_anions": 2.25, "bonds_to_insulator_cations": 0.062, "bonds_along_the_face": 0.0, "share_with_under_four_bonds": 0.0}, "largest_force_left_ev_angstrom": 0.07, "quench_ps": 14.7, "structure_from_learned_potential": {"lattice_angstrom": [[11.229, 0.0, 0.0], [0.0, 11.229, 0.0], [0.0, 0.0, 32.032]], "sites_fractional": [["Ge", 0.0177, 0.0207, 0.4415], ["Ge", 0.2438, 0.2351, 0.4489], ["Ge", 0.9996, 0.4826, 0.4373], ["Ge", 0.2754, 0.7824, 0.441], ["Ge", 0.4889, 0.991, 0.4316], ["Ge", 0.7732, 0.285, 0.4407], ["Ge", 0.5282, 0.4984, 0.4379], ["Ge", 0.7235, 0.7252, 0.436], ["Ge", 0.3676, 0.1308, 0.3926], ["Ge", 0.3736, 0.6187, 0.399], ["Ge", 0.8708, 0.1264, 0.3974], ["Ge", 0.8747, 0.6183, 0.3943], ["Si", 0.1358, 0.3696, 0.3942], ["Si", 0.1282, 0.8805, 0.3957], ["Si", 0.6392, 0.3799, 0.3898], ["Si", 0.6231, 0.8701, 0.3909], ["Si", 0.2467, 0.0016, 0.3508], ["Si", 0.2495, 0.4992, 0.3525], ["Si", 0.7496, 0.999, 0.3523], ["Si", 0.7546, 0.5033, 0.3483], ["Ge", 0.0018, 0.2506, 0.3525], ["Ge", 0.0016, 0.7523, 0.3533], ["Ge", 0.5034, 0.2532, 0.3515], ["Ge", 0.4953, 0.745, 0.3512], ["Ge", 0.1264, 0.1236, 0.3067], ["Ge", 0.3736, 0.3764, 0.3067], ["Ge", 0.1264, 0.6236, 0.3067], ["Ge", 0.3736, 0.8764, 0.3067], ["Ge", 0.6264, 0.1236, 0.3067], ["Ge", 0.8736, 0.3764, 0.3067], ["Ge", 0.6264, 0.6236, 0.3067], ["Ge", 0.8736, 0.8764, 0.3067], ["Ge", 0.0014, 0.9986, 0.2619], ["Ge", 0.2486, 0.2514, 0.2619], ["Ge", 0.0014, 0.4986, 0.2619], ["Ge", 0.2486, 0.7514, 0.2619], ["Ge", 0.5014, 0.9986, 0.2619], ["Ge", 0.7486, 0.2514, 0.2619], ["Ge", 0.5014, 0.4986, 0.2619], ["Ge", 0.7486, 0.7514, 0.2619], ["Ge", 0.3736, 0.1236, 0.2181], ["Ge", 0.3736, 0.6236, 0.2181], ["Ge", 0.8736, 0.1236, 0.2181], ["Ge", 0.8736, 0.6236, 0.2181], ["Si", 0.1264, 0.3764, 0.2181], ["Si", 0.1264, 0.8764, 0.2181], ["Si", 0.6264, 0.3764, 0.2181], ["Si", 0.6264, 0.8764, 0.2181], ["Si", 0.2486, 0.9986, 0.1753], ["Si", 0.2486, 0.4986, 0.1753], ["Si", 0.7486, 0.9986, 0.1753], ["Si", 0.7486, 0.4986, 0.1753], ["Ge", 0.0014, 0.2514, 0.1753], ["Ge", 0.0014, 0.7514, 0.1753], ["Ge", 0.5014, 0.2514, 0.1753], ["Ge", 0.5014, 0.7514, 0.1753], ["Ge", 0.1264, 0.1236, 0.1315], ["Ge", 0.3736, 0.3764, 0.1315], ["Ge", 0.1264, 0.6236, 0.1315], ["Ge", 0.3736, 0.8764, 0.1315], ["Ge", 0.6264, 0.1236, 0.1315], ["Ge", 0.8736, 0.3764, 0.1315], ["Ge", 0.6264, 0.6236, 0.1315], ["Ge", 0.8736, 0.8764, 0.1315], ["Ge", 0.0078, 0.9903, 0.0835], ["Ge", 0.2499, 0.2495, 0.0854], ["Ge", 0.0041, 0.4962, 0.0849], ["Ge", 0.2577, 0.7456, 0.0875], ["Ge", 0.4982, 0.9977, 0.0863], ["Ge", 0.7532, 0.2463, 0.0852], ["Ge", 0.5058, 0.4939, 0.086], ["Ge", 0.7556, 0.751, 0.0841], ["Ge", 0.3639, 0.1142, 0.0411], ["Ge", 0.3595, 0.5976, 0.0435], ["Ge", 0.8645, 0.1049, 0.04], ["Ge", 0.884, 0.6205, 0.0384], ["Si", 0.1246, 0.3661, 0.0402], ["Si", 0.1539, 0.8778, 0.0417], ["Si", 0.6369, 0.377, 0.0415], ["Si", 0.6228, 0.8766, 0.0431], ["Si", 0.2566, 0.0469, 0.9787], ["Si", 0.2266, 0.4642, 0.9851], ["Si", 0.7176, 0.0073, 0.9948], ["Si", 0.7532, 0.5014, 0.9955], ["Ge", 0.966, 0.2597, 0.9994], ["Ge", 0.0586, 0.7174, 0.0016], ["Ge", 0.5233, 0.2307, 0.0009], ["Ge", 0.5145, 0.7179, 0.0081], ["O", 0.1242, 0.0764, 0.8867], ["O", 0.7561, 0.7415, 0.8923], ["O", 0.1596, 0.1385, 0.8033], ["O", 0.3771, 0.9803, 0.9634], ["O", 0.1328, 0.1208, 0.4555], ["O", 0.5027, 0.2748, 0.947], ["O", 0.93, 0.7007, 0.8091], ["O", 0.9802, 0.5309, 0.9033], ["O", 0.1636, 0.2908, 0.6936], ["O", 0.392, 0.3367, 0.6654], ["O", 0.2535, 0.352, 0.7831], ["Sn", 0.3216, 0.3395, 0.7237], ["Sn", 0.1383, 0.8205, 0.6936], ["O", 0.0573, 0.5722, 0.4755], ["O", 0.117, 0.9078, 0.8055], ["Sn", 0.5148, 0.868, 0.8153], ["O", 0.1378, 0.9733, 0.9669], ["Sn", 0.1997, 0.1184, 0.6719], ["O", 0.9637, 0.8286, 0.6748], ["O", 0.1926, 0.7896, 0.5735], ["O", 0.8312, 0.6699, 0.7359], ["O", 0.0841, 0.7213, 0.8695], ["O", 0.5707, 0.0793, 0.4657], ["O", 0.1538, 0.4152, 0.9416], ["O", 0.4158, 0.8852, 0.6044], ["Sn", 0.0893, 0.3167, 0.8037], ["O", 0.9814, 0.2269, 0.9403], ["Sc", 0.0097, 0.1055, 0.5435], ["O", 0.5495, 0.9474, 0.6804], ["O", 0.016, 0.1338, 0.6641], ["O", 0.0186, 0.2819, 0.8647], ["O", 0.8932, 0.378, 0.4571], ["Sn", 0.4655, 0.0308, 0.7263], ["Sc", 0.6183, 0.1844, 0.9074], ["O", 0.9285, 0.9358, 0.8905], ["O", 0.863, 0.3791, 0.9847], ["O", 0.1875, 0.3385, 0.486], ["O", 0.0361, 0.4826, 0.8069], ["O", 0.3636, 0.4538, 0.9688], ["O", 0.3636, 0.3342, 0.5719], ["Sn", 0.2328, 0.0067, 0.8387], ["Sc", 0.7468, 0.0834, 0.795], ["O", 0.109, 0.7123, 0.7422], ["O", 0.7652, 0.0982, 0.88], ["O", 0.8511, 0.0372, 0.741], ["O", 0.7088, 0.4767, 0.7683], ["O", 0.5707, 0.408, 0.6184], ["O", 0.9755, 0.9664, 0.5774], ["O", 0.7767, 0.5618, 0.664], ["Sn", 0.1521, 0.2507, 0.9137], ["O", 0.4373, 0.8868, 0.7597], ["Sn", 0.2234, 0.6494, 0.6091], ["Sc", 0.8544, 0.8716, 0.5268], ["O", 0.4068, 0.0191, 0.83], ["O", 0.6028, 0.4354, 0.699], ["O", 0.7197, 0.9518, 0.5549], ["Sc", 0.0894, 0.8877, 0.9147], ["O", 0.7846, 0.809, 0.4746], ["O", 0.39, 0.8855, 0.4547], ["Sc", 0.3784, 0.6804, 0.7443], ["O", 0.1723, 0.6028, 0.9804], ["Sn", 0.8992, 0.6513, 0.8681], ["Sn", 0.9656, 0.9716, 0.6381], ["Sn", 0.9722, 0.3043, 0.6951], ["O", 0.5179, 0.2799, 0.8675], ["O", 0.4755, 0.4547, 0.8181], ["Sn", 0.4281, 0.8851, 0.9155], ["Sn", 0.9166, 0.3719, 0.5722], ["Sc", 0.6599, 0.4015, 0.8432], ["O", 0.3544, 0.1882, 0.4921], ["O", 0.3294, 0.1356, 0.7166], ["O", 0.1307, 0.9911, 0.7211], ["O", 0.9059, 0.3586, 0.6392], ["O", 0.9456, 0.7306, 0.5422], ["Sc", 0.2636, 0.9555, 0.587], ["Sn", 0.4654, 0.2508, 0.6139], ["Sn", 0.6818, 0.5912, 0.7181], ["Sn", 0.4128, 0.3988, 0.9106], ["O", 0.2432, 0.1827, 0.9612], ["O", 0.513, 0.692, 0.7929], ["Sc", 0.8818, 0.5368, 0.78], ["O", 0.1603, 0.9501, 0.6429], ["O", 0.4819, 0.3929, 0.4748], ["Sn", 0.0225, 0.0515, 0.7659], ["Sc", 0.7356, 0.0869, 0.6929], ["O", 0.5337, 0.6775, 0.6962], ["Sc", 0.1408, 0.5963, 0.9147], ["O", 0.9177, 0.0774, 0.8161], ["O", 0.7982, 0.5185, 0.8447], ["O", 0.5008, 0.7544, 0.9512], ["O", 0.4661, 0.2814, 0.758], ["O", 0.5424, 0.522, 0.8917], ["O", 0.961, 0.9973, 0.4925], ["Sc", 0.4019, 0.2962, 0.8174], ["Sn", 0.7091, 0.0964, 0.5867], ["O", 0.1178, 0.6605, 0.6584], ["Sn", 0.099, 0.6739, 0.5251], ["O", 0.6283, 0.1803, 0.6382], ["O", 0.7651, 0.9307, 0.956], ["O", 0.3248, 0.1217, 0.6254], ["O", 0.7949, 0.0178, 0.64], ["Sc", 0.6329, 0.6385, 0.9264], ["O", 0.7351, 0.3184, 0.8948], ["O", 0.3052, 0.5504, 0.8867], ["O", 0.2638, 0.8867, 0.8877], ["O", 0.6333, 0.6141, 0.9915], ["O", 0.1608, 0.5474, 0.5645], ["O", 0.6229, 0.6149, 0.4573], ["Sn", 0.11, 0.7245, 0.8045], ["Sc", 0.7216, 0.384, 0.6517], ["Sn", 0.237, 0.2601, 0.5404], ["O", 0.39, 0.6418, 0.6301], ["O", 0.6998, 0.2562, 0.8043], ["O", 0.6786, 0.9303, 0.8252], ["O", 0.2175, 0.7584, 0.4901], ["O", 0.7798, 0.2631, 0.7024], ["O", 0.1941, 0.0837, 0.5492], ["O", 0.2883, 0.2974, 0.8761], ["Sc", 0.643, 0.3131, 0.7476], ["O", 0.62, 0.1029, 0.7438], ["Sc", 0.8751, 0.3918, 0.9189], ["O", 0.9997, 0.2363, 0.7554], ["Sn", 0.4577, 0.8066, 0.6556], ["O", 0.5572, 0.1806, 0.5597], ["O", 0.7614, 0.5219, 0.9435], ["Sc", 0.4673, 0.4983, 0.6614], ["Sn", 0.7416, 0.922, 0.8926], ["Sn", 0.4187, 0.6091, 0.8417], ["O", 0.8513, 0.1898, 0.5672], ["O", 0.3587, 0.5178, 0.7189], ["Sn", 0.5317, 0.2283, 0.4987], ["O", 0.3183, 0.7987, 0.6966], ["O", 0.4816, 0.7706, 0.8685], ["O", 0.57, 0.986, 0.9017], ["O", 0.0404, 0.746, 0.947], ["Sc", 0.9374, 0.6229, 0.6866], ["O", 0.2845, 0.6764, 0.8032], ["O", 0.7043, 0.2676, 0.4888], ["O", 0.0691, 0.273, 0.5623], ["O", 0.6393, 0.1234, 0.9777], ["Sn", 0.9436, 0.1132, 0.8761], ["O", 0.9575, 0.4702, 0.7201]]}, "structure_after_r2scan": {"lattice_angstrom": [[11.229, 0.0, 0.0], [0.0, 11.229, 0.0], [0.0, 0.0, 32.032]], "sites_fractional": [["Ge", 0.0174, 0.0229, 0.4423], ["Ge", 0.242, 0.235, 0.4502], ["Ge", 0.9921, 0.4779, 0.4401], ["Ge", 0.271, 0.7779, 0.4405], ["Ge", 0.4842, 0.9837, 0.4347], ["Ge", 0.7687, 0.2793, 0.4397], ["Ge", 0.5265, 0.4973, 0.4388], ["Ge", 0.7182, 0.7241, 0.4389], ["Ge", 0.368, 0.1284, 0.3932], ["Ge", 0.3722, 0.6164, 0.4003], ["Ge", 0.8688, 0.1225, 0.3979], ["Ge", 0.873, 0.6202, 0.3954], ["Si", 0.1294, 0.3728, 0.3934], ["Si", 0.127, 0.8813, 0.397], ["Si", 0.6369, 0.3797, 0.3908], ["Si", 0.621, 0.8688, 0.3918], ["Si", 0.2451, 0.0006, 0.3514], ["Si", 0.2496, 0.4991, 0.3526], ["Si", 0.748, 0.9969, 0.3524], ["Si", 0.7541, 0.5024, 0.3494], ["Ge", 0.9989, 0.2481, 0.3527], ["Ge", 0.0014, 0.7524, 0.3535], ["Ge", 0.5028, 0.253, 0.3516], ["Ge", 0.494, 0.7431, 0.352], ["Ge", 0.1264, 0.1236, 0.3067], ["Ge", 0.3736, 0.3764, 0.3067], ["Ge", 0.1264, 0.6236, 0.3067], ["Ge", 0.3736, 0.8764, 0.3067], ["Ge", 0.6264, 0.1236, 0.3067], ["Ge", 0.8736, 0.3764, 0.3067], ["Ge", 0.6264, 0.6236, 0.3067], ["Ge", 0.8736, 0.8764, 0.3067], ["Ge", 0.0014, 0.9986, 0.2619], ["Ge", 0.2486, 0.2514, 0.2619], ["Ge", 0.0014, 0.4986, 0.2619], ["Ge", 0.2486, 0.7514, 0.2619], ["Ge", 0.5014, 0.9986, 0.2619], ["Ge", 0.7486, 0.2514, 0.2619], ["Ge", 0.5014, 0.4986, 0.2619], ["Ge", 0.7486, 0.7514, 0.2619], ["Ge", 0.3736, 0.1236, 0.2181], ["Ge", 0.3736, 0.6236, 0.2181], ["Ge", 0.8736, 0.1236, 0.2181], ["Ge", 0.8736, 0.6236, 0.2181], ["Si", 0.1264, 0.3764, 0.2181], ["Si", 0.1264, 0.8764, 0.2181], ["Si", 0.6264, 0.3764, 0.2181], ["Si", 0.6264, 0.8764, 0.2181], ["Si", 0.2486, 0.9986, 0.1753], ["Si", 0.2486, 0.4986, 0.1753], ["Si", 0.7486, 0.9986, 0.1753], ["Si", 0.7486, 0.4986, 0.1753], ["Ge", 0.0014, 0.2514, 0.1753], ["Ge", 0.0014, 0.7514, 0.1753], ["Ge", 0.5014, 0.2514, 0.1753], ["Ge", 0.5014, 0.7514, 0.1753], ["Ge", 0.1264, 0.1236, 0.1315], ["Ge", 0.3736, 0.3764, 0.1315], ["Ge", 0.1264, 0.6236, 0.1315], ["Ge", 0.3736, 0.8764, 0.1315], ["Ge", 0.6264, 0.1236, 0.1315], ["Ge", 0.8736, 0.3764, 0.1315], ["Ge", 0.6264, 0.6236, 0.1315], ["Ge", 0.8736, 0.8764, 0.1315], ["Ge", 0.0083, 0.9892, 0.0841], ["Ge", 0.2473, 0.253, 0.0861], ["Ge", 0.0006, 0.5001, 0.0851], ["Ge", 0.253, 0.7468, 0.0882], ["Ge", 0.4936, 0.0024, 0.0864], ["Ge", 0.7527, 0.2482, 0.0855], ["Ge", 0.5038, 0.4972, 0.0867], ["Ge", 0.7531, 0.7542, 0.0848], ["Ge", 0.3649, 0.1258, 0.0405], ["Ge", 0.3561, 0.6003, 0.044], ["Ge", 0.865, 0.1055, 0.0401], ["Ge", 0.8838, 0.6304, 0.0386], ["Si", 0.1226, 0.3711, 0.0404], ["Si", 0.1622, 0.8883, 0.0426], ["Si", 0.638, 0.3847, 0.0427], ["Si", 0.6188, 0.881, 0.0437], ["Si", 0.2555, 0.0634, 0.9797], ["Si", 0.2223, 0.477, 0.9878], ["Si", 0.713, 0.0143, 0.9965], ["Si", 0.7498, 0.5127, 0.9979], ["Ge", 0.9621, 0.2651, 0.0007], ["Ge", 0.0593, 0.7334, 0.0036], ["Ge", 0.5242, 0.2433, 0.0022], ["Ge", 0.508, 0.725, 0.0093], ["O", 0.1223, 0.0938, 0.8864], ["O", 0.7566, 0.7558, 0.8918], ["O", 0.1558, 0.1518, 0.8026], ["O", 0.374, 0.9936, 0.9631], ["O", 0.122, 0.1311, 0.4607], ["O", 0.5069, 0.2915, 0.9483], ["O", 0.9322, 0.7137, 0.8053], ["O", 0.9708, 0.5463, 0.9025], ["O", 0.1601, 0.3047, 0.6937], ["O", 0.3892, 0.3479, 0.6667], ["O", 0.2492, 0.3672, 0.7839], ["Sn", 0.3168, 0.356, 0.7242], ["Sn", 0.1372, 0.8357, 0.6926], ["O", 0.0249, 0.5564, 0.4846], ["O", 0.1103, 0.9243, 0.8074], ["Sn", 0.5087, 0.8815, 0.8149], ["O", 0.1328, 0.998, 0.9663], ["Sn", 0.1967, 0.1322, 0.6725], ["O", 0.9625, 0.8431, 0.675], ["O", 0.1912, 0.8036, 0.574], ["O", 0.8305, 0.6841, 0.7299], ["O", 0.0743, 0.7339, 0.8696], ["O", 0.5602, 0.0675, 0.4716], ["O", 0.1444, 0.4304, 0.943], ["O", 0.4171, 0.8992, 0.6042], ["Sn", 0.0851, 0.3281, 0.8031], ["O", 0.977, 0.2363, 0.9393], ["Sc", 0.0071, 0.113, 0.541], ["O", 0.5507, 0.9572, 0.681], ["O", 0.0145, 0.1482, 0.663], ["O", 0.0197, 0.2973, 0.8643], ["O", 0.892, 0.3659, 0.4572], ["Sn", 0.4616, 0.0422, 0.7248], ["Sc", 0.6164, 0.1978, 0.9086], ["O", 0.9257, 0.955, 0.8919], ["O", 0.8607, 0.3855, 0.9866], ["O", 0.1924, 0.3496, 0.4847], ["O", 0.0251, 0.4904, 0.8045], ["O", 0.357, 0.4601, 0.9696], ["O", 0.3467, 0.346, 0.5759], ["Sn", 0.2286, 0.0226, 0.8397], ["Sc", 0.7407, 0.0996, 0.7963], ["O", 0.1526, 0.7368, 0.7449], ["O", 0.7613, 0.1127, 0.8796], ["O", 0.8451, 0.0502, 0.7427], ["O", 0.709, 0.4932, 0.7639], ["O", 0.562, 0.4183, 0.6173], ["O", 0.9724, 0.9775, 0.5771], ["O", 0.7683, 0.5711, 0.6595], ["Sn", 0.1505, 0.2672, 0.9143], ["O", 0.4281, 0.9045, 0.7603], ["Sn", 0.219, 0.6634, 0.6086], ["Sc", 0.8479, 0.8778, 0.5285], ["O", 0.4026, 0.0298, 0.8323], ["O", 0.5986, 0.4471, 0.697], ["O", 0.7147, 0.9568, 0.5586], ["Sc", 0.0869, 0.9053, 0.9166], ["O", 0.7758, 0.8061, 0.4787], ["O", 0.3832, 0.8804, 0.4571], ["Sc", 0.3519, 0.698, 0.7457], ["O", 0.1663, 0.6144, 0.9822], ["Sn", 0.895, 0.6641, 0.8648], ["Sn", 0.9633, 0.9859, 0.6373], ["Sn", 0.9685, 0.3176, 0.6931], ["O", 0.5162, 0.2937, 0.8687], ["O", 0.475, 0.4716, 0.8202], ["Sn", 0.4265, 0.8976, 0.9162], ["Sn", 0.9062, 0.3777, 0.5689], ["Sc", 0.6576, 0.4155, 0.8448], ["O", 0.3494, 0.1903, 0.4945], ["O", 0.3251, 0.1469, 0.7175], ["O", 0.1237, 0.0049, 0.7215], ["O", 0.9016, 0.3711, 0.6373], ["O", 0.9432, 0.7409, 0.5463], ["Sc", 0.2626, 0.967, 0.587], ["Sn", 0.4585, 0.2616, 0.6138], ["Sn", 0.679, 0.604, 0.7141], ["Sn", 0.4116, 0.413, 0.9122], ["O", 0.2454, 0.1995, 0.9606], ["O", 0.4995, 0.7083, 0.7931], ["Sc", 0.8794, 0.5524, 0.7755], ["O", 0.1572, 0.9644, 0.643], ["O", 0.4812, 0.3921, 0.4766], ["Sn", 0.0174, 0.0674, 0.7664], ["Sc", 0.7327, 0.0973, 0.694], ["O", 0.5331, 0.6882, 0.6927], ["Sc", 0.1331, 0.6093, 0.9166], ["O", 0.9137, 0.0976, 0.8169], ["O", 0.7879, 0.5404, 0.8409], ["O", 0.4964, 0.7638, 0.9519], ["O", 0.4615, 0.3019, 0.7586], ["O", 0.5416, 0.5359, 0.894], ["O", 0.9555, 0.997, 0.4929], ["Sc", 0.3999, 0.3149, 0.8183], ["Sn", 0.7028, 0.1063, 0.587], ["O", 0.1147, 0.6742, 0.6588], ["Sn", 0.0877, 0.6744, 0.525], ["O", 0.6235, 0.1934, 0.6384], ["O", 0.7597, 0.9396, 0.9568], ["O", 0.3244, 0.131, 0.6275], ["O", 0.7933, 0.0317, 0.6411], ["Sc", 0.6341, 0.6517, 0.9283], ["O", 0.7365, 0.3329, 0.8951], ["O", 0.3039, 0.5662, 0.8894], ["O", 0.2598, 0.9006, 0.8886], ["O", 0.6288, 0.623, 0.9928], ["O", 0.1521, 0.5568, 0.567], ["O", 0.6202, 0.6128, 0.4594], ["Sn", 0.1094, 0.7434, 0.8062], ["Sc", 0.7141, 0.3905, 0.6491], ["Sn", 0.231, 0.2726, 0.5396], ["O", 0.3841, 0.6536, 0.6296], ["O", 0.695, 0.2746, 0.8037], ["O", 0.6712, 0.9461, 0.8249], ["O", 0.2075, 0.7469, 0.4887], ["O", 0.7769, 0.2752, 0.7016], ["O", 0.1886, 0.097, 0.5518], ["O", 0.2871, 0.3153, 0.877], ["Sc", 0.6385, 0.3282, 0.7463], ["O", 0.6132, 0.1186, 0.7437], ["Sc", 0.8744, 0.4051, 0.922], ["O", 0.9957, 0.2504, 0.754], ["Sn", 0.4587, 0.8173, 0.6545], ["O", 0.5502, 0.1894, 0.5604], ["O", 0.7596, 0.5321, 0.9461], ["Sc", 0.4609, 0.511, 0.6605], ["Sn", 0.7404, 0.9366, 0.8938], ["Sn", 0.4163, 0.6244, 0.8441], ["O", 0.8456, 0.1968, 0.5673], ["O", 0.3513, 0.5343, 0.7188], ["Sn", 0.5281, 0.2266, 0.4981], ["O", 0.3181, 0.8182, 0.6941], ["O", 0.4792, 0.7862, 0.8689], ["O", 0.5691, 0.9992, 0.9031], ["O", 0.0436, 0.7607, 0.9482], ["Sc", 0.9281, 0.6317, 0.6792], ["O", 0.278, 0.685, 0.8078], ["O", 0.7012, 0.2583, 0.4884], ["O", 0.0594, 0.2851, 0.5583], ["O", 0.6365, 0.1322, 0.9796], ["Sn", 0.9405, 0.1318, 0.8773], ["O", 0.9553, 0.4865, 0.7162]]}, "definitions": "The barrier for holes is the channel's valence edge less the insulator's, and that for electrons is the insulator's conduction edge less the channel's. By our own rule, the glass's valence edge passes over one filled level for every 20 anions, which in oxides usually puts it 0.2 to 0.7 eV under the highest, and with nitrogen can put it further. Its conduction edge passes over up to as many empty levels that are spread over fewer than ten atoms.", "notes_on_the_results": {"why_null": "Most of this design's stacks have no gap, so charge can cross their interfaces and pin the line-up. The mean barriers are left null, as are those of each stack with no gap."}, "run_times": ["r²SCAN and HSE06 on the channel's crystal in our DFT code (8 atoms): 227 s on 16 vCPUs (AMD EPYC).", "melt, quench and vibrations of the glass with PET-MAD, 6 runs (112 atoms): 2,767 to 2,899 s each on 4 vCPUs (AMD EPYC).", "r²SCAN relaxation of the glass in our DFT code, 6 runs (112 atoms): 122 to 1,559 s each on 16 vCPUs (AMD EPYC, Intel Xeon).", "levels of the glass in our DFT code, once with HSE06 and twice with dielectric-dependent PBE0, 6 runs (112 atoms): 342 to 696 s each on 16 vCPUs (AMD EPYC, Intel Xeon).", "melt and quench of the insulator on the channel with PET-MAD, 10 runs (230 atoms): 563 to 1,586 s each on 16 vCPUs (AMD EPYC, Intel Xeon).", "r²SCAN relaxation of the stack in our DFT code, 10 runs (230 atoms): 217 to 622 s each on 16 vCPUs (AMD EPYC)."]}